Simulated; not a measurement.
{"formula": "Ba3OSeS", "space_group": "P2_1/m", "property": "relaxed structure and formation energy", "method": {"name": "r²SCAN+rVV10", "program": "dft"}, "notes": ["A learned potential took the relaxation's first steps, and DFT finished it. No distortion of lower symmetry was looked for, except any that an order of spins or orbitals brings, so the crystal may be unstable against one.", "The hull is built from a list of measured and predicted phases of these elements, in the same method. Most of those were relaxed by a learned potential and then loosely by DFT, which in a few left the potential's cell as it was.", "A label such as Ba1 counts that element's sites, in the structure's order.", "Our list of phases has no other structure of this formula, so none was compared.", "The gap in r²SCAN+rVV10 is typically 20 to 30% too narrow, by our tests."], "structure": {"cell": {"a": 9.247, "b": 4.479, "c": 9.957, "beta": 101.39}, "sites": [["Ba", "2e", 0.0775, 0.25, 0.3385], ["Ba", "2e", 0.3289, 0.25, 0.986], ["Ba", "2e", 0.596, 0.25, 0.3416], ["O", "2e", 0.5929, 0.25, 0.1017], ["Se", "2e", 0.686, 0.25, 0.719], ["S", "2e", 0.1564, 0.25, 0.6499]], "relaxed_in": "r²SCAN+rVV10", "before_relaxation": {"source": "a calculated one from the Alexandria database", "space_group": "P2_1/m", "cell": {"a": 9.383, "b": 4.517, "c": 10.284, "beta": 100.71}, "sites": [["Ba", "2e", 0.0847, 0.25, 0.348], ["Ba", "2e", 0.33, 0.25, 0.9879], ["Ba", "2e", 0.5992, 0.25, 0.338], ["O", "2e", 0.5925, 0.25, 0.0995], ["Se", "2e", 0.6812, 0.25, 0.7107], ["S", "2e", 0.1529, 0.25, 0.652]]}}, "values": {"formation_energy_eV_per_atom": -2.454, "energy_above_hull_meV_per_atom": 104, "cohesive_energy_eV_per_atom": 5.01, "band_gap_eV": 1.91, "gap_is_direct": true, "least_direct_gap_eV": 1.91, "density_g_per_cm3": 4.43, "volume_Å3_per_atom": 33.69, "magnetic_order": "none", "dimensions_of_bonding": 3, "is_polar": false, "nearest_neighbours_Å": {"Ba–O": 2.38, "Ba–S": 3.04, "Ba–Se": 3.26}, "neighbours": {"Ba1": "3 S (1 at 3.04 and 2 at 3.13 Å) and 2 Se at 3.26 Å [BaS₃Se₂ square pyramid]", "Ba2": "3 O (1 at 2.49 and 2 at 2.56 Å), 1 S at 3.41 Å and 2 Se at 3.72 Å", "Ba3": "1 O at 2.38 Å, 2 S at 3.19 Å and 3 Se (2 at 3.40 and 1 at 3.68 Å) [BaOS₂Se₃ octahedron, uneven bonds, angles 82 to 101°]", "O": "4 Ba (1 at 2.38, 1 at 2.49 and 2 at 2.56 Å)", "Se": "7 Ba at 3.26 to 3.72 Å", "S": "6 Ba at 3.04 to 3.41 Å"}, "shortest_distances_of_other_pairs_Å": {"Ba–Ba": 3.84}, "lowest_mixture_of_other_formulas": [{"formula": "BaO", "space_group": "Fm-3m", "share_of_atoms": 0.333, "formation_energy_eV_per_atom": -2.831, "structure_is_from": "the Materials Project"}, {"formula": "BaS", "space_group": "Fm-3m", "share_of_atoms": 0.333, "formation_energy_eV_per_atom": -2.448, "structure_is_from": "the Materials Project"}, {"formula": "BaSe", "space_group": "Fm-3m", "share_of_atoms": 0.333, "formation_energy_eV_per_atom": -2.395, "structure_is_from": "the Materials Project"}], "energy_above_that_mixture_meV_per_atom": 104}, "notes_on_the_results": {"notes": ["Through its 2 Se and 3 S, Ba1 shares edges with 9 Ba, and corners with 9 Ba (Ba–S/Se–Ba 99 to 176°). Through its 3 O, 2 Se and 1 S, Ba2 shares a face with 1 Ba, edges with 7 Ba, and corners with 9 Ba (Ba–S/Se–Ba 99 to 166°). Through its 1 O, 3 Se and 2 S, Ba3 shares a face with 1 Ba, edges with 10 Ba, and corners with 8 Ba (Ba–Se/S–Ba 113 to 176°).", "The formation energy is relative to bcc Ba, O₂ molecules, trigonal Se and orthorhombic S₈.", "No moments survive from a start with parallel spins.", "The band gap is direct, at Γ. The valence bands are as high at the zone-boundary point k = (0, 0, 0.5), to within 0.01 eV. Here k is in the reciprocal axes of the conventional cell."], "on_the_method": {"known_error": "On compounds with a large volume per atom in our tests, it missed measured formation enthalpies by 0.06 eV per atom and volumes by 1.7% on average. Its competing phases and elements may have used any of our builds. Put on one zero, their energies agreed within 0.13 meV per atom in nine of ten, but about one magnetic run in fifty ended in another state."}}, "run_times": {"relaxation_and_ground_state": ["The learned potential PET-MAD, first guess at the structure, which DFT may not use (12 atoms): 19 s on 4 vCPUs (AMD EPYC).", "r²SCAN+rVV10 single point (12 atoms, 30 k-points, spin-polarised): 30 s on 4 vCPUs (AMD EPYC).", "r²SCAN+rVV10 single point (12 atoms, 100 k-points): 8 s on 16 vCPUs (AMD EPYC).", "r²SCAN+rVV10 relaxation (12 atoms, 30 k-points, 7 steps): 11 s on 16 vCPUs (AMD EPYC).", "r²SCAN+rVV10 single point with band energies (12 atoms, 30 k-points, bands at 68 k-points): 13 s on 16 vCPUs (AMD EPYC).", "r²SCAN+rVV10 single point with band energies (12 atoms, 30 k-points, bands at 15 k-points): 16 s on 4 vCPUs (AMD EPYC).", "Together these used 13 vCPU-minutes."]}}